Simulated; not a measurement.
{"formula": "AlNbO4", "space_group": "I4_1md", "property": "refractive index and optical absorption", "method": {"name": "r²SCAN by independent particles, moved to HSE06's gap, without excitons, local fields, phonons or spin–orbit coupling", "program": "dft", "known_error": "In our tests on 54 crystals with direct gaps over 1.2 eV, it missed the refractive index measured below the gap by 3% on average, while Abbe numbers were about a quarter too high, and absorption near the edge was often only half the measured."}, "notes": ["The onsets share the error of HSE06's gap. In our tests on 25 oxides of early transition metals to which it gave 2 to 4 eV, HSE06 missed the measured gap, mostly an edge of absorption, by 0.4 eV on average, and was usually too wide.", "The remaining notes are on the crystal's structure and ground state.", "The gap in r²SCAN is typically 20 to 30% too narrow, by our tests."], "structure": {"cell": {"a": 6.467, "c": 5.918}, "sites": [["Al", "4a", 0, 0, 0], ["Nb", "4a", 0, 0, 0.489], ["O", "8b", 0, 0.1945, 0.7653], ["O", "8b", 0, 0.1995, 0.2496]], "relaxed_in": "r²SCAN", "starting_structure": "a calculated one from the Alexandria database"}, "values": {"refractive_index_at_long_wavelengths": 2.15, "electronic_permittivity": 4.61, "refractive_index_at_589_nm": 2.21, "refractive_index_at_589_nm_by_polarisation": {"across c": 2.18, "along c": 2.26}, "birefringence_at_long_wavelengths": 0.081, "birefringence_at_589_nm": 0.08, "abbe_number": 25, "onset_of_direct_absorption_at_1_per_μm_eV": 4.39, "onset_above_band_gap_eV": 0.73, "onset_of_direct_absorption_at_10_per_μm_eV": 4.83, "direct_absorption_at_589_nm_per_μm": 0, "efficiency_of_an_ideal_solar_cell_0.5_μm_thick_by_direct_absorption_percent": 0.0}, "ground_state": {"method": "r²SCAN", "program": "dft", "energy_above_hull_meV_per_atom": 58, "magnetic_order": "none"}, "notes_on_the_results": {"notes": ["Every transition is moved up by 1.07 eV, which makes the least direct gap 3.67 eV, as in HSE06. That is also its band gap.", "The transition across r²SCAN's least direct gap, at Γ, is forbidden or nearly so: its Kane energy 2|p|²/m is under 0.01 eV. The first transition at that point whose mean Kane energy is 1 eV or more lies 1.28 eV higher.", "Direct absorption that is under 1 per μm, but can still matter in a thick piece, begins at the least direct gap of 3.67 eV.", "Up to 11 eV, the mean ε₂, smoothed by 0.1 eV, has peaks of 5.9 at 5.3 eV, 7.0 at 5.9 eV and 6.5 at 10.6 eV.", "The remaining notes are on the crystal's structure and ground state.", "The crystal lies 58 meV per atom above another structure of this formula, one from the Materials Project in space group C2/m."]}, "run_times": {"this_property": ["HSE06 single point with band energies (12 atoms, 5×5×5 k-mesh, bands at 2 k-points): 11 s on 16 vCPUs (AMD EPYC).", "r²SCAN single point with independent-particle optics (12 atoms, 5×5×5 k-mesh, 81 bands, k·p interpolation between the k-points): 45 s on 4 vCPUs (Intel Xeon).", "r²SCAN single point with independent-particle optics (12 atoms, 5×5×5 k-mesh, 1 k-point for the optics, 28 empty bands): 14 s on 4 vCPUs (Intel Xeon).", "Together these used 6.9 vCPU-minutes."]}}